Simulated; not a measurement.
{"material": "amorphous SiO₂/largely crystalline HfO₂ with an oxide layer of 75% Al and 25% Ti", "family": "dipole layers between amorphous silica and largely crystalline hafnia", "design": {"dopant": "Al", "codopant": "Ti", "share": 25}, "added_cations_1e14_per_cm2": {"Al": 5.44, "Ti": 1.81}, "method": "Learned potentials made this structure. NEP89 quenched the two films, and PET-MAD relaxed them, and then, with every mass set to 25 u, melted the middle of the stack at 5000 K, held it at 3200 K for 4.5 ps, cooled it to 1400 K in 9 ps and then to 100 K, and relaxed it. r²SCAN at 500 eV (PAW, Γ point, dipole correction) then relaxed it for up to 12 steps, towards 0.12 eV/Å. Atoms tagged 0 stayed where the potentials put them, and those tagged 2 moved as one body. The undoped stacks' and crystalline oxides' values were calculated beforehand in the DFT code, with the same PAW files. A threshold shift is the vacuum step of a blank, which is the same stack with a layer of HfO₂, less this stack's.", "check_against_measurements": "This method missed its check: for six elements, differences between mean shifts were 0.32 V off, where 0.25 was allowed and predicting no change gives 0.44. That supports a large change's direction, and not its size. The other quantities are unchecked. Measured with Al alone, in other stacks: +40 mV for each 10¹⁴/cm² (Suarez-Segovia et al., IEEE Electron Device Letters), and +0.12 V for 0.56 nm of its oxide (Zheng et al., IEEE Transactions on Electron Devices, 2022). Measured with Ti alone, in other stacks: about +0.25 V for 1 nm of its oxide (Maeng et al., Applied Physics Letters 96, 082905, 2010).", "limits": "There is no silicon channel, gate metal or fixed charge, and the layer was put at the interface by hand. The potentials have no explicit long-range electrostatics. PET-MAD's energies favour large dipoles more than r²SCAN's do, so it probably exaggerates differences between layers. The slab's free faces can set its gap. The melt's height is fixed by an assumed volume for each oxide, which the added thickness mostly repeats.", "note": "This is one small glass. Its step scatters from glass to glass by 0.6 to 1.2 V, depending on the layer, so only the mean of many is a prediction. A state's shares are as the DFT code divides it among the atoms, and another division would give other shares.", "zero_of_the_shifts": "The blank only adds HfO₂ to HfO₂, which should shift nothing, yet its vacuum step lies 0.26 ± 0.05 V from that of the stack with no layer, for an unknown cause. So the zero of these shifts is unsure by about that much, and those from the blank were mostly more negative than the measured ones.", "threshold_shift_of_all_cells_V": {"mean": 0.167, "standard_error": 0.069, "cells": 128, "mean_from_the_stack_with_no_layer": 0.431}, "r2SCAN": {"vacuum_step_hafnia_less_silica_eV": -2.06, "slab_gap_eV": 3.506, "highest_filled_state_shares": {"O": 0.94, "Si": 0.04, "Hf": 0.0, "Al": 0.0, "Ti": 0.01}, "lowest_empty_state_shares": {"O": 0.2, "Si": 0.01, "Hf": 0.02, "Al": 0.0, "Ti": 0.76}, "threshold_shift_V": 0.489, "largest_force_left_eV_per_angstrom": 0.088, "dopants": {"Al": {"effective_coordination_number": 3.93, "oxygen_bond_angstrom": 1.774, "share_of_its_oxygens_on_Si": 0.38, "share_of_its_oxygens_on_Hf": 0.52}, "Ti": {"effective_coordination_number": 4.05, "oxygen_bond_angstrom": 1.843, "share_of_its_oxygens_on_Si": 0.56, "share_of_its_oxygens_on_Hf": 0.22}}, "Si_O_Si_bridges": 42, "oxygens_on_one_Si": 13, "O_O_bonds": 0}, "structure_from_the_learned_potentials": {"cell_angstrom": [10.5, 10.5, 29.0], "elements": "O Si Si O O Si Si O O Si O O O O O O Si Si O O O O O Si O O O O O Si O O Si Si Si O O O O O Si O Si O O Si O Si O O O O O O Si Si Si O Si O Si O O O O O Si Si Si O O O O O O O Hf O O Hf Hf O Hf O Hf O O Hf O O O Hf O O Hf O Hf O O Hf O O O O Hf O O O Hf Hf O O O Hf O Hf O Hf O O O Hf O Hf O Hf O O O Hf O O Hf O O Hf O Hf O O O Hf O O Al Ti Al Al O Al O O Al O O Al O O O Ti O O O O O", "tags": "011101101001001000001100111100000101100011010011010001100011010011011000122121121211212112122221111211222212211222212111211221121211122122112122111111111111111111111", "positions_angstrom": [[3.617, 1.126, 7.583], [0.336, 0.644, 11.78], [7.946, 0.925, 12.019], [7.926, 0.764, 10.383], [2.63, 7.328, 5.756], [7.376, 3.691, 11.328], [2.998, 1.833, 11.852], [6.095, 4.151, 5.994], [6.788, 4.663, 12.478], [1.507, 3.139, 6.379], [9.418, 0.23, 6.21], [1.969, 8.064, 10.284], [2.141, 4.634, 6.14], [0.182, 6.115, 6.202], [6.182, 3.078, 10.399], [10.441, 2.784, 6.047], [6.279, 2.517, 6.184], [1.749, 6.162, 6.532], [7.219, 9.412, 7.062], [8.988, 1.961, 8.133], [1.178, 7.735, 15.227], [9.426, 0.469, 12.575], [2.459, 2.173, 5.482], [8.832, 9.543, 7.163], [7.996, 2.53, 12.229], [4.888, 8.718, 10.98], [6.827, 6.48, 10.17], [2.865, 7.99, 12.9], [9.32, 8.074, 6.767], [2.61, 7.685, 8.852], [4.846, 8.746, 6.523], [6.202, 2.205, 7.783], [6.778, 5.261, 6.984], [5.756, 5.778, 12.858], [9.443, 6.507, 7.138], [0.002, 1.092, 10.25], [6.728, 0.189, 12.732], [1.699, 2.822, 7.974], [9.465, 6.393, 8.77], [7.808, 2.2, 5.732], [9.668, 6.699, 12.899], [4.821, 6.333, 11.612], [3.26, 8.761, 6.3], [8.893, 6.803, 11.489], [5.09, 1.649, 5.467], [9.194, 1.832, 6.508], [2.96, 1.812, 10.192], [1.619, 8.236, 11.84], [9.324, 9.931, 8.662], [8.479, 4.479, 10.427], [3.969, 6.852, 9.166], [2.619, 8.9, 7.778], [6.53, 4.688, 8.484], [1.049, 9.716, 11.972], [6.746, 0.444, 15.81], [3.077, 2.262, 8.61], [6.088, 8.315, 7.429], [6.265, 6.781, 6.939], [8.417, 6.088, 10.098], [2.015, 4.863, 14.451], [3.602, 1.123, 5.952], [3.551, 3.137, 12.667], [8.343, 5.433, 6.639], [1.749, 6.509, 8.14], [3.874, 0.606, 12.416], [6.424, 7.258, 13.247], [5.746, 3.326, 8.861], [9.171, 0.875, 9.351], [5.334, 7.268, 10.071], [5.972, 8.356, 9.062], [3.092, 10.142, 5.45], [4.138, 3.494, 8.71], [3.147, 9.58, 16.2], [0.253, 7.954, 21.527], [0.302, 9.705, 23.482], [9.187, 7.589, 16.966], [1.668, 9.704, 22.007], [4.313, 9.541, 19.163], [6.977, 6.376, 15.765], [6.917, 2.697, 22.025], [0.366, 7.894, 19.43], [5.505, 0.952, 21.537], [9.88, 1.395, 16.321], [0.818, 2.723, 19.782], [9.508, 4.448, 23.117], [1.886, 7.989, 18.05], [8.36, 9.701, 23.547], [0.041, 4.583, 19.22], [9.525, 9.397, 19.242], [8.028, 4.447, 21.739], [6.913, 7.969, 18.043], [6.916, 6.198, 22.025], [3.103, 9.702, 23.541], [8.362, 6.201, 23.547], [1.667, 2.703, 22.004], [6.578, 0.327, 17.476], [5.566, 7.963, 19.486], [4.744, 3.811, 15.914], [1.41, 1.723, 12.326], [6.92, 9.699, 22.021], [1.491, 9.823, 19.864], [6.776, 9.751, 19.917], [5.546, 2.697, 23.498], [5.501, 4.446, 21.539], [1.666, 6.204, 22.007], [2.783, 7.954, 21.723], [9.486, 6.46, 19.357], [8.031, 7.949, 21.734], [9.507, 7.95, 23.117], [5.37, 4.57, 19.384], [6.171, 5.061, 17.647], [5.502, 7.943, 21.538], [8.361, 2.697, 23.55], [9.509, 0.95, 23.116], [5.547, 6.195, 23.498], [2.695, 10.064, 18.008], [0.251, 4.452, 21.526], [5.597, 0.806, 19.242], [7.178, 9.339, 15.568], [4.817, 5.458, 14.132], [0.304, 2.703, 23.483], [3.076, 7.998, 15.136], [3.67, 4.09, 18.337], [4.25, 4.451, 23.119], [5.546, 9.699, 23.488], [2.706, 6.041, 18.067], [6.199, 2.688, 19.733], [2.785, 0.951, 21.721], [3.979, 1.35, 18.056], [4.25, 7.95, 23.119], [1.514, 6.133, 19.896], [6.771, 6.128, 19.887], [0.093, 0.87, 19.404], [2.781, 4.456, 21.723], [0.303, 6.201, 23.484], [8.265, 9.451, 17.705], [0.256, 0.957, 21.525], [4.251, 0.95, 23.118], [1.125, 0.83, 17.671], [9.055, 1.152, 18.149], [8.034, 0.95, 21.73], [7.965, 6.081, 17.888], [3.104, 2.702, 23.534], [3.104, 6.204, 23.538], [5.422, 5.463, 15.992], [3.409, 3.721, 14.44], [3.733, 2.811, 17.028], [5.155, 0.285, 13.526], [0.629, 7.159, 12.455], [7.302, 7.76, 14.741], [10.395, 2.974, 15.348], [2.744, 2.502, 15.595], [10.084, 8.234, 15.577], [4.243, 6.421, 19.378], [8.928, 4.344, 18.115], [0.377, 4.368, 14.542], [3.92, 6.587, 16.401], [4.758, 9.097, 14.106], [9.807, 9.868, 16.155], [4.704, 8.122, 12.555], [9.044, 7.734, 14.108], [9.748, 5.277, 13.63], [1.136, 4.957, 17.621], [5.455, 1.004, 15.077], [8.05, 1.346, 15.573]]}, "structure_after_r2SCAN": {"cell_angstrom": [10.5, 10.5, 29.0], "elements": "O Si Si O O Si Si O O Si O O O O O O Si Si O O O O O Si O O O O O Si O O Si Si Si O O O O O Si O Si O O Si O Si O O O O O O Si Si Si O Si O Si O O O O O Si Si Si O O O O O O O Hf O O Hf Hf O Hf O Hf O O Hf O O O Hf O O Hf O Hf O O Hf O O O O Hf O O O Hf Hf O O O Hf O Hf O Hf O O O Hf O Hf O Hf O O O Hf O O Hf O O Hf O Hf O O O Hf O O Al Ti Al Al O Al O O Al O O Al O O O Ti O O O O O", "tags": "011101101001001000001100111100000101100011010011010001100011010011011000122121121211212112122221111211222212211222212111211221121211122122112122111111111111111111111", "positions_angstrom": [[3.617, 1.126, 7.583], [0.348, 0.771, 11.754], [7.965, 0.975, 12.001], [7.938, 0.792, 10.378], [2.63, 7.328, 5.756], [7.374, 3.735, 11.332], [2.968, 1.948, 11.818], [6.095, 4.151, 5.994], [6.755, 4.706, 12.477], [1.507, 3.139, 6.379], [9.418, 0.23, 6.21], [1.962, 8.108, 10.259], [2.141, 4.634, 6.14], [0.182, 6.115, 6.202], [6.195, 3.099, 10.402], [10.441, 2.784, 6.047], [6.279, 2.517, 6.184], [1.749, 6.162, 6.532], [7.219, 9.412, 7.062], [8.988, 1.961, 8.133], [1.098, 8.028, 15.099], [9.45, 0.542, 12.564], [2.459, 2.173, 5.482], [8.832, 9.543, 7.163], [7.991, 2.576, 12.236], [4.823, 8.774, 10.924], [6.81, 6.463, 10.146], [2.84, 8.119, 12.854], [9.32, 8.074, 6.767], [2.61, 7.685, 8.852], [4.846, 8.746, 6.523], [6.202, 2.205, 7.783], [6.778, 5.261, 6.984], [5.805, 5.91, 12.77], [9.443, 6.507, 7.138], [0.001, 1.164, 10.221], [6.736, 0.226, 12.688], [1.699, 2.822, 7.974], [9.465, 6.393, 8.77], [7.808, 2.2, 5.732], [9.588, 6.954, 12.845], [4.817, 6.4, 11.54], [3.26, 8.761, 6.3], [8.852, 6.953, 11.417], [5.09, 1.649, 5.467], [9.194, 1.832, 6.508], [2.926, 1.827, 10.176], [1.604, 8.374, 11.79], [9.324, 9.931, 8.662], [8.498, 4.533, 10.475], [3.969, 6.852, 9.166], [2.619, 8.9, 7.778], [6.53, 4.688, 8.484], [1.126, 9.877, 11.915], [6.685, 0.798, 15.628], [3.077, 2.262, 8.61], [6.088, 8.315, 7.429], [6.265, 6.781, 6.939], [8.412, 6.125, 10.082], [2.028, 5.179, 14.25], [3.602, 1.123, 5.952], [3.55, 3.285, 12.555], [8.343, 5.433, 6.639], [1.749, 6.509, 8.14], [3.825, 0.713, 12.383], [6.479, 7.4, 13.069], [5.746, 3.326, 8.861], [9.174, 0.882, 9.338], [5.33, 7.263, 10.045], [5.972, 8.356, 9.062], [3.092, 10.142, 5.45], [4.138, 3.494, 8.71], [3.059, 9.954, 15.982], [0.131, 8.358, 21.318], [0.179, 10.109, 23.272], [9.135, 7.962, 16.834], [1.545, 10.108, 21.797], [4.224, 9.922, 18.935], [6.876, 6.762, 15.644], [6.794, 3.101, 21.816], [0.256, 8.284, 19.21], [5.383, 1.356, 21.327], [9.808, 1.738, 16.118], [0.73, 3.117, 19.582], [9.386, 4.852, 22.908], [1.801, 8.376, 17.844], [8.238, 10.105, 23.338], [-0.059, 4.969, 19.007], [9.437, 9.796, 19.065], [7.905, 4.851, 21.529], [6.841, 8.363, 17.872], [6.794, 6.602, 21.816], [2.981, 10.106, 23.332], [8.24, 6.605, 23.338], [1.545, 3.107, 21.795], [6.498, 0.716, 17.288], [5.465, 8.361, 19.28], [4.678, 4.117, 15.799], [1.385, 1.877, 12.308], [6.797, 10.103, 21.811], [1.4, 10.213, 19.656], [6.666, 10.15, 19.72], [5.424, 3.101, 23.288], [5.378, 4.851, 21.329], [1.544, 6.608, 21.797], [2.66, 8.358, 21.513], [9.387, 6.835, 19.187], [7.908, 8.353, 21.524], [9.384, 8.354, 22.907], [5.254, 4.962, 19.2], [6.096, 5.398, 17.484], [5.38, 8.347, 21.329], [8.239, 3.101, 23.341], [9.386, 1.354, 22.906], [5.425, 6.6, 23.288], [2.606, 10.441, 17.792], [0.128, 4.856, 21.316], [5.507, 1.201, 19.033], [7.143, 9.689, 15.424], [4.803, 5.73, 14.021], [0.181, 3.107, 23.273], [2.994, 8.302, 15.018], [3.55, 4.473, 18.178], [4.127, 4.855, 22.91], [5.423, 10.104, 23.279], [2.603, 6.422, 17.894], [6.095, 3.083, 19.542], [2.662, 1.355, 21.511], [3.873, 1.729, 17.891], [4.127, 8.354, 22.91], [1.414, 6.53, 19.688], [6.664, 6.523, 19.691], [0.004, 1.26, 19.192], [2.658, 4.86, 21.514], [0.18, 6.605, 23.274], [8.189, 9.836, 17.516], [0.133, 1.361, 21.316], [4.128, 1.354, 22.908], [1.041, 1.215, 17.472], [8.966, 1.526, 17.944], [7.911, 1.354, 21.521], [7.869, 6.46, 17.722], [2.982, 3.106, 23.324], [2.982, 6.608, 23.329], [5.353, 5.78, 15.848], [3.391, 3.99, 14.281], [3.612, 3.185, 16.889], [5.142, 0.393, 13.418], [0.56, 7.364, 12.408], [7.204, 8.111, 14.574], [10.398, 3.32, 15.225], [2.667, 2.83, 15.442], [10.014, 8.57, 15.421], [4.146, 6.817, 19.182], [8.826, 4.713, 17.932], [0.392, 4.737, 14.489], [3.852, 6.906, 16.253], [4.816, 9.198, 14.032], [9.763, 10.212, 15.97], [4.676, 8.187, 12.486], [8.961, 8.055, 13.98], [9.665, 5.578, 13.652], [1.031, 5.345, 17.402], [5.375, 1.278, 14.881], [7.978, 1.701, 15.369]]}, "run_times": ["melt and quench of 2 cells with the learned potential PET-MAD, 64 runs (165 atoms): 2,324 to 6,083 s each on 4 vCPUs (AMD EPYC, Intel Xeon).", "r²SCAN relaxation, 128 runs (165 atoms): 109 to 715 s each on 16 vCPUs (AMD EPYC, Intel Xeon).", "HSE06 single point, 4 runs (165 atoms): 461 to 932 s each on 16 vCPUs (AMD EPYC, Intel Xeon)."]}